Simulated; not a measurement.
{"formula": "Sr3ZnO4", "space_group": "Cmmm", "property": "quasiparticle band gap", "method": {"name": "G₀W₀ from r²SCAN with the DFT code's correction for the incomplete basis and the self-energy's off-diagonal terms, without phonons or spin–orbit coupling, but for the values that name the coupling", "program": "The DFT code, with the basis correction and the off-diagonal terms from", "known_error": "In our tests on 8 compounds of Zn, G₀W₀ from r²SCAN with the basis correction and the self-energy's diagonal alone missed 4 measured band gaps by 0.3 eV on average (by 11% in the median) and by 0.6 at worst, and was too wide in 3 and too narrow in 1. It lay from 0.13 eV below to 1.20 eV above the 4 measured optical gaps, which excitons can lower, and differed from them by 18% in the median. Spin–orbit coupling was included in those tests. This record also has the off-diagonal terms, which usually narrow the gaps of Zn's oxides. With them and with spin–orbit coupling, in 3 compounds of Zn, G₀W₀ from r²SCAN missed 3 measured band gaps by 0.2 eV on average (by 9% in the median) and by 0.3 at worst, and was too wide in 2 and too narrow in 1."}, "notes": ["For the gap with spin–orbit coupling, each band edge is moved as the coupling moves it in r²SCAN.", "Excitons absorb light below this gap: by some tens of meV in a covalent semiconductor, by up to several tenths of an eV in an oxide, and by 1 to 4 eV where molecular ions or separate groups, such as NO₂⁻ or VO₄³⁻, hold them.", "Coordinates of k are in the reciprocal axes of the conventional cell."], "caution": "Some of these results are doubtful; see the notes after them.", "values": {"band_gap_eV": 4.08, "gap_type": "direct, or nearly so", "valence_top_at": "Γ", "conduction_bottom_at": "Γ", "least_direct_gap_eV": 4.08, "numerical_error_eV": 0.25, "quasiparticle_weight_at_valence_top": 0.75, "quasiparticle_weight_at_conduction_bottom": 0.82, "gap_between_the_same_states_in_r²SCAN_eV": 2.54, "gap_between_the_same_states_with_bare_exchange_eV": 11.5, "band_gap_with_spin_orbit_eV": 4.06, "least_direct_gap_with_spin_orbit_eV": 4.06}, "structure": {"cell": {"a": 6.946, "b": 10.49, "c": 3.414}, "sites": [["Sr", "2a", 0, 0, 0], ["Sr", "4f", 0.25, 0.25, 0.5], ["Zn", "2b", 0.5, 0, 0], ["O", "4h", 0.2903, 0, 0.5], ["O", "4i", 0, 0.2312, 0]], "relaxed_in": "r²SCAN", "starting_structure": "a guess, made by putting other elements into a known structure and scaling its cell"}, "ground_state": {"method": "r²SCAN", "program": "dft", "energy_above_hull_meV_per_atom": 192, "band_gap_eV": 2.54, "magnetic_order": "none"}, "notes_on_the_results": {"notes": ["Other k-points, in another valley or along a flat band, lie so near an edge in energy that whether the gap is direct is too close to tell. Taken at face value, the valence band is 0.03 eV lower at a point near k = (0, 0.42, 0) than at Γ.", "On 64 k-points, with the screening and the empty bands cut off at 100 eV, G₀W₀'s gap is an unconverged 3.56 eV between the two states that form the edges with the basis correction, but before the bands mix. Extrapolating the mesh, from 16 and 64 points, changes that by +0.01 eV. The DFT code's own correction for the incomplete basis, taken from two further runs on that finer mesh, one without it and one with it and with the program's own choice of bands and screening cutoff, changes it by +0.50 eV. The self-energy's off-diagonal terms, which let the bands mix, are from one more run on that mesh, and change the gap by +0.01 eV. The numerical error is about ±0.25 eV, mostly from the basis. The basis's share of that error isn't measured for this crystal, but is taken as 40% of the correction, and at least 0.25 eV. That of the mixing isn't estimated, and is left out.", "Where r²SCAN mixes Zn's filled 3d levels into the valence top, the off-diagonal terms can undo part of that and raise the top, though no second code has checked by how much.", "The weights Z, the gaps between the same states and any remark on the bands' order are for the states before they mix.", "The compact d levels of Zn converge very slowly with the basis in GW, so where they form a band edge, the gap rests on the DFT code's correction for that basis, and may be off by a few tenths of an eV. Its accuracy isn't established for Zn, where the error may be larger.", "Spin–orbit coupling changes r²SCAN's gap by under 0.02 eV.", "The quasiparticle equation is linearised, but for the off-diagonal terms' effect, which is the difference between its roots with and without them. The weights Z are from the runs without the basis correction.", "The DFT code gives the quasiparticle levels and their correction for the basis, and our own scripts extrapolate them in k-points and interpolate them onto a denser mesh of k-points."]}, "run_times": {"this_property": ["G₀W₀@r²SCAN quasiparticle energies with their ground state, 2 runs (8 atoms, 315 bands, 100 eV screening cutoff): 10 s (16 k-points) and 30 s (64 k-points) on 4 vCPUs (AMD EPYC).", "r²SCAN single point with band energies (8 atoms, 80 k-points, bands at 9 k-points): 4 s on 4 vCPUs (AMD EPYC).", "G₀W₀@r²SCAN quasiparticle energies without the basis correction, with their ground state (8 atoms, 64 k-points, 315 bands, 100 eV screening cutoff): 2.0 min on 4 vCPUs (Intel Xeon).", "G₀W₀@r²SCAN quasiparticle energies with the basis correction, with their ground state (8 atoms, 64 k-points, 206 bands, 100 eV screening cutoff): 3.5 min on 4 vCPUs (Intel Xeon).", "G₀W₀@r²SCAN quasiparticle energies with the basis correction and off-diagonal terms, with their ground state (8 atoms, 64 k-points, 206 bands, 100 eV screening cutoff): 51 s on 4 vCPUs (Intel Xeon).", "r²SCAN+SOC single point with band energies (8 atoms, 80 k-points, with a search for the band edges over many further k-points): 6 s on 16 vCPUs (AMD EPYC).", "Together these used 30 vCPU-minutes."]}}